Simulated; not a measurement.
{"property": "how strain changes a point defect's energies", "host": "zinc-blende CdTe", "formula": "CdTe", "defect": "As on a site of Te paired with As on a site of Te", "symbol": "As_Te–As_Te", "method": "Plane-wave PAW DFT, in a supercell of 256 sites with one k-point away from Γ, Gaussian smearing of 0.01 eV and no symmetry, at 0 K and without vibrations, dispersion or spin–orbit coupling. Each charge starts from its own lowest site, structure and spin, which a search of many sites, rebonded shapes and random moves had found in r²SCAN and HSE06, without strain and with an older build. Other low shapes or spins were tried again here, and any that came lower was taken. HSE06 relaxed the atoms to 0.005 eV/Å without strain, and to 0.01 at each strain of the series. DD-r²SCAN and r²SCAN each moved the atoms again, without strain. Each method has its own lattice and elastic constants, and its cutoff's middle is 390 eV in HSE06, 450 eV in DD-r²SCAN and 450 eV in r²SCAN. DD-r²SCAN is a dielectric-dependent global hybrid on r²SCAN, whose 13.3% of exact exchange is the inverse of r²SCAN's optical permittivity. Each relaxed cell was searched for lower electronic states, with an open shell's net spin held. A strained one starts from the unstrained structure and magnetic order, so another form may come lower under strain. Dipoles come from the stress less the perfect supercell's, averaged over the defect's own symmetry. Charged formation energies have Kumagai and Oba's correction, with r²SCAN's static permittivity and its slope in the strain. Their dipoles take the band edge's own slope, in place of the program's estimated offset.", "known_error": "Against measurements, and as a share of their mean size, HSE06 missed the volumes of 12 dopants in Si, Ge, GaAs and diamond by 20% on average, the pressure shifts of 16 levels in Si, Ge, GaAs and InP by 19%, and the traceless dipoles of 6 defects in Si and diamond by 26%, with every clear sign right. Most of those levels' shifts are largely the band's own. No other host was checked, and so no oxide or nitride.", "definitions": "Strain and stress are positive in tension. The conventional cell's a lies along x and its b in the plane of x and y, and tensors are listed as xx, yy, zz, yz, xz and xy. The elastic dipole is minus the formation energy's slope in the strain, with the atoms' chemical potentials fixed. The relaxation volume is that energy's slope in the pressure, where 1 Å³ is 6.24 meV/GPa. It's the crystal's change of volume at a fixed number of sites. An atom's listed neighbours are only its nearest, and may leave out bonds that are over about a tenth longer. A charged defect's values depend on where its electrons go, and have the Fermi level tied to the valence band's top unless they name the conduction band. Where a strain splits either edge, dipoles and slopes take its mean, while the series takes the highest valence state and the lowest conduction one. Under biaxial strain the crystal is a film on the named plane with a free face, and under uniaxial stress a bar along the named direction with free sides, both by linear elasticity. Slopes are for the printed orientation under each equivalent plane or direction. The series takes at each sign the one that lowers the energy most, as if the defect could turn. Each charge is oriented and turned by itself, so the difference of two charges' printed slopes needn't be a level's.", "notes": ["By the search it can also take the charge -2, at which it wasn't strained."], "host_crystal": {"space_group": "F-43m", "a_b_c_Å": {"HSE06": [6.564, 6.564, 6.564], "DD-r²SCAN": [6.542, 6.542, 6.542], "r²SCAN": [6.557, 6.557, 6.557]}, "volume_per_atom_Å3": {"HSE06": 35.35, "DD-r²SCAN": 34.99, "r²SCAN": 35.25}, "bulk_modulus_GPa": {"HSE06": 40, "DD-r²SCAN": 42, "r²SCAN": 40}, "elastic_constants_in_HSE06_GPa": {"C11": 52, "C12": 33, "C44": 20}, "band_gap_eV": {"HSE06": 1.5, "DD-r²SCAN": 1.83, "r²SCAN": 1.17}, "gap_under_pressure_meV_per_GPa": {"HSE06": 86.0, "DD-r²SCAN": 83.7, "r²SCAN": 79.7}, "dipole_to_add_per_unit_charge_for_the_conduction_band_in_HSE06_eV": [3.4, 3.4, 3.4, 0.0, 0.0, 0.0]}, "states": [{"charge": 2, "net_spin_μB": 0, "structure_in_HSE06": {"point_group_within_0.04_Å": "1", "in_words": "One As has 1 As at 2.45 Å and 3 Cd at 2.58 to 2.69 Å, and lies 1.17 Å from a site of Te, which in the perfect crystal has 4 neighbours at a mean 2.84 Å. One As lies between the sites, with 1 As at 2.45 Å, 1 Cd at 2.64 Å, 1 Te at 2.68 Å and 1 Cd at 2.85 Å. A site of Te, which in the perfect crystal has 4 neighbours at a mean 2.84 Å, is empty, with 2 Cd at 2.90 to 3.03 Å and 2 Cd at 3.41 to 3.56 Å from its middle. The host's other largest moves are Cd by 0.71 Å, Cd by 0.70 Å, Cd by 0.57 Å and Cd by 0.51 Å.", "nearest_atoms_Å": ["As -1.30 0.16 -1.44", "As 0.06 -0.78 0.37", "Cd -0.70 2.61 -0.91", "Cd -0.47 -0.75 2.96", "Cd -3.55 -1.00 -0.58", "Cd -0.33 -1.02 -3.64", "Te -1.66 -2.77 0.84", "Cd 2.61 -1.44 -0.70", "Cd 3.28 2.69 3.12", "Cd -4.06 2.68 -4.26"]}, "Bader_charges_and_volumes_in_HSE06": "As -0.49 e and 34.1 Å³; As -0.27 e and 31.2 Å³; the perfect host's Cd +0.63 e and 24.9 Å³; the perfect host's Te -0.63 e and 45.7 Å³", "elastic_dipole_eV": {"HSE06": [5.6, 11.1, 8.6, 2.9, -0.2, -2.9], "DD-r²SCAN": [4.8, 10.3, 8.1, 3.3, -0.3, -3.1], "r²SCAN": [4.4, 9.7, 7.7, 3.2, -0.2, -3.1]}, "relaxation_volume_Å3": {"HSE06": 34.2, "DD-r²SCAN": 29.7, "r²SCAN": 28.9}, "relaxation_volume_with_the_Fermi_level_at_the_conduction_band_Å3": {"HSE06": 61.7, "DD-r²SCAN": 56.5, "r²SCAN": 54.4}, "slopes_of_the_formation_energy": {"meV_per_%_of_biaxial_strain": {"(0 0 1)": {"HSE06": -55, "DD-r²SCAN": -42, "r²SCAN": -37}, "(0 1 0)": {"HSE06": 1, "DD-r²SCAN": 8, "r²SCAN": 9}, "(1 0 0)": {"HSE06": -124, "DD-r²SCAN": -120, "r²SCAN": -115}}, "meV_per_%_of_strain_under_uniaxial_stress": {"[1 1 0], [1 0 1]": {"HSE06": 3, "DD-r²SCAN": 8, "r²SCAN": 9}, "[1 -1 0]": {"HSE06": -57, "DD-r²SCAN": -52, "r²SCAN": -49}, "[1 0 -1]": {"HSE06": -2, "DD-r²SCAN": 1, "r²SCAN": 2}, "[0 1 1]": {"HSE06": -91, "DD-r²SCAN": -92, "r²SCAN": -90}, "[0 1 -1]": {"HSE06": -32, "DD-r²SCAN": -27, "r²SCAN": -26}}}}, {"charge": 1, "net_spin_μB": 1, "structure_in_HSE06": {"point_group_within_0.04_Å": "mm2", "in_words": "One As has 1 As at 2.40 Å and 3 Cd at 2.69 to 2.75 Å, and lies 1.27 Å from a site of Te, which in the perfect crystal has 4 neighbours at a mean 2.84 Å. One As has 1 As at 2.40 Å and 3 Cd at 2.69 to 2.76 Å, and lies 1.27 Å from a site of Te, which in the perfect crystal has 4 neighbours at a mean 2.84 Å. The host's other largest moves are Cd by 0.67 Å, Cd by 0.67 Å, Te by 0.30 Å and Te by 0.30 Å. The largest moments, in μB, are 0.32 on As, 0.31 on As and 0.12 on Cd.", "nearest_atoms_Å": ["As 0.00 0.85 -0.85", "As 0.00 -0.85 0.85", "Cd 1.06 -0.14 -3.10", "Cd 1.07 -3.11 -0.14", "Cd 1.07 3.10 0.14", "Cd 1.07 0.14 3.11", "Cd -2.48 0.01 -0.01", "Te 2.97 -1.71 -1.71", "Te 2.97 1.71 1.71", "Cd -2.63 3.66 -3.66", "Cd -2.63 -3.66 3.66"]}, "Bader_charges_and_volumes_in_HSE06": "As -0.44 e and 35.1 Å³; As -0.44 e and 35.1 Å³", "elastic_dipole_eV": {"HSE06": [6.3, 3.2, 3.2, 1.7, 0.0, 0.0], "DD-r²SCAN": [6.1, 2.9, 2.9, 2.0, 0.0, 0.0], "r²SCAN": [5.6, 2.7, 2.7, 2.1, 0.0, 0.0]}, "relaxation_volume_Å3": {"HSE06": 17.2, "DD-r²SCAN": 15.2, "r²SCAN": 14.5}, "relaxation_volume_with_the_Fermi_level_at_the_conduction_band_Å3": {"HSE06": 31.0, "DD-r²SCAN": 28.6, "r²SCAN": 27.3}, "slopes_of_the_formation_energy": {"meV_per_%_of_biaxial_strain": {"(0 0 1), (0 1 0)": {"HSE06": -53, "DD-r²SCAN": -51, "r²SCAN": -47}, "(1 0 0)": {"HSE06": 17, "DD-r²SCAN": 24, "r²SCAN": 22}}, "meV_per_%_of_strain_under_uniaxial_stress": {"[1 1 0], [1 -1 0], [1 0 -1], [1 0 1]": {"HSE06": -26, "DD-r²SCAN": -26, "r²SCAN": -24}, "[0 1 1]": {"HSE06": -8, "DD-r²SCAN": -9, "r²SCAN": -9}, "[0 1 -1]": {"HSE06": 25, "DD-r²SCAN": 32, "r²SCAN": 32}}}}, {"charge": -1, "net_spin_μB": 1, "structure_in_HSE06": {"point_group_within_0.04_Å": "mm2", "in_words": "One As has 4 Cd at 2.61 to 2.70 Å, and lies on a site of Te, which in the perfect crystal has 4 neighbours at a mean 2.84 Å. One As has 4 Cd at 2.61 to 2.69 Å, and lies on a site of Te, which in the perfect crystal has 4 neighbours at a mean 2.84 Å. The host's other largest moves are Cd by 0.35 Å and Cd by 0.34 Å. The largest moments, in μB, are 0.28 on As and 0.27 on As.", "nearest_atoms_Å": ["As 1.56 0.00 -1.56", "As -1.56 0.00 1.56", "Cd -0.09 1.49 3.12", "Cd 0.08 1.49 -3.11", "Cd 3.11 1.49 -0.08", "Cd -3.12 1.49 0.09", "Cd -3.04 -1.62 3.04", "Cd 3.04 -1.63 -3.04", "Cd 0.00 -1.55 0.00"]}, "Bader_charges_and_volumes_in_HSE06": "As -0.66 e and 35.7 Å³; As -0.66 e and 35.7 Å³", "elastic_dipole_eV": {"HSE06": [-8.2, -6.1, -8.2, 0.0, 2.5, 0.0], "DD-r²SCAN": [-8.9, -6.7, -8.9, 0.0, 2.6, 0.0], "r²SCAN": [-8.7, -7.0, -8.7, 0.0, 2.5, 0.0]}, "relaxation_volume_Å3": {"HSE06": -30.4, "DD-r²SCAN": -31.3, "r²SCAN": -32.4}, "relaxation_volume_with_the_Fermi_level_at_the_conduction_band_Å3": {"HSE06": -44.2, "DD-r²SCAN": -44.7, "r²SCAN": -45.1}, "slopes_of_the_formation_energy": {"meV_per_%_of_biaxial_strain": {"(0 0 1), (1 0 0)": {"HSE06": 37, "DD-r²SCAN": 37, "r²SCAN": 39}, "(0 1 0)": {"HSE06": 85, "DD-r²SCAN": 87, "r²SCAN": 81}}, "meV_per_%_of_strain_under_uniaxial_stress": {"[1 1 0], [1 -1 0], [0 1 1], [0 1 -1]": {"HSE06": 18, "DD-r²SCAN": 19, "r²SCAN": 20}, "[1 0 -1]": {"HSE06": 68, "DD-r²SCAN": 70, "r²SCAN": 66}, "[1 0 1]": {"HSE06": 17, "DD-r²SCAN": 17, "r²SCAN": 16}}}}], "levels": [{"transition": "(+2/+1)", "notes": ["In r²SCAN it lies outside the gap."], "above_the_valence_band_eV": {"HSE06": 0.2, "DD-r²SCAN": 0.15, "r²SCAN": -0.16}, "growth_of_its_distance_from_the_valence_band_meV_per_GPa": {"HSE06": -106, "DD-r²SCAN": -90, "r²SCAN": -90}, "growth_of_its_distance_from_the_conduction_band_meV_per_GPa": {"HSE06": 192, "DD-r²SCAN": 174, "r²SCAN": 170}}, {"transition": "(+1/-1)", "above_the_valence_band_eV": {"HSE06": 0.56, "DD-r²SCAN": 0.52, "r²SCAN": 0.14}, "growth_of_its_distance_from_the_valence_band_meV_per_GPa": {"HSE06": -149, "DD-r²SCAN": -145, "r²SCAN": -146}, "growth_of_its_distance_from_the_conduction_band_meV_per_GPa": {"HSE06": 235, "DD-r²SCAN": 229, "r²SCAN": 226}}], "agreement_of_the_methods": "Each of the defect's volumes and slopes has 3 methods. Of the 27 that aren't close to zero, they agree on every sign, and their range is a median 12% of the largest size. They agree on the order of the charges' volumes.", "series_in_HSE06": {"hydrostatic_pressure": {"volume_change_%": [-1.5, 0.0, 1.5], "pressure_GPa": [0.61, 0.0, -0.57], "band_gap_eV": [1.552, 1.501, 1.45], "charge_+2": {"change_in_formation_energy_meV": [123, 0, -134], "the_same_at_the_conduction_band_meV": [226, 0, -235], "mean_distance_from_As_to_its_1_nearest_As_Å": [2.446, 2.451, 2.456]}, "charge_+1": {"change_in_formation_energy_meV": [62, 0, -67], "the_same_at_the_conduction_band_meV": [113, 0, -117], "mean_distance_from_As_to_its_1_nearest_As_Å": [2.397, 2.398, 2.404]}, "charge_-1": {"change_in_formation_energy_meV": [-116, 0, 109], "mean_distance_from_As_to_its_4_nearest_Cd_Å": [2.628, 2.643, 2.657]}, "(+2/+1)_above_the_valence_band_eV": [0.143, 0.204, 0.271], "(+1/-1)_above_the_valence_band_eV": [0.466, 0.555, 0.643]}, "biaxial_strain_on_(0 0 1)_unless_another_is_named": {"strain_%": [-2.0, -1.0, 0.0, 1.0, 2.0], "stress_GPa": [-0.88, -0.43, 0.0, 0.41, 0.79], "volume_change_per_unit_strain": 0.7, "band_gap_eV": [1.487, 1.497, 1.501, 1.427, 1.356], "rise_of_the_valence_top_beyond_its_mean_slope_meV": [56, 27, 0, 48, 92], "what_spin–orbit_coupling_would_add_to_that_rise_meV": [2, 1, 0, -23, -43], "charge_+2": {"plane": ["(0 1 0)", "(0 1 0)", null, "(1 0 0)", "(1 0 0)"], "change_in_formation_energy_meV": [94, 49, 0, -31, -76], "the_same_at_the_conduction_band_meV": [66, 42, 0, -178, -366], "mean_distance_from_As_to_its_1_nearest_As_Å": [2.441, 2.446, 2.451, 2.453, 2.456]}, "charge_+1": {"plane": ["(1 0 0)", "(1 0 0)", null, "(0 0 1)", "(0 0 1)"], "change_in_formation_energy_meV": [13, 7, 0, -7, -22], "the_same_at_the_conduction_band_meV": [-1, 4, 0, -81, -166], "mean_distance_from_As_to_its_1_nearest_As_Å": [2.393, 2.395, 2.398, 2.398, 2.398]}, "charge_-1": {"plane": ["(0 1 0)", "(0 1 0)", null, "(0 0 1)", "(0 0 1)"], "change_in_formation_energy_meV": [-234, -114, 0, -14, -27], "mean_distance_from_As_to_its_4_nearest_Cd_Å": [2.63, 2.636, 2.643, 2.649, 2.655]}, "(+2/+1)_above_the_valence_band_eV": [0.123, 0.162, 0.204, 0.228, 0.259], "(+1/-1)_above_the_valence_band_eV": [0.432, 0.495, 0.555, 0.552, 0.552]}, "uniaxial_stress_along_[1 1 0]_unless_another_is_named": {"strain_%": [-1.0, 0.0, 1.0], "stress_GPa": [-0.42, 0.0, 0.41], "volume_change_per_unit_strain": 0.35, "band_gap_eV": [1.472, 1.501, 1.464], "rise_of_the_valence_top_beyond_its_mean_slope_meV": [40, 0, 24], "what_spin–orbit_coupling_would_add_to_that_rise_meV": [-18, 0, -5], "charge_+2": {"direction": ["[1 0 1]", null, "[0 1 1]"], "change_in_formation_energy_meV": [71, 0, -44], "the_same_at_the_conduction_band_meV": [14, 0, -117], "mean_distance_from_As_to_its_1_nearest_As_Å": [2.451, 2.451, 2.452]}, "charge_+1": {"direction": ["[0 1 -1]", null, "[1 1 0]"], "change_in_formation_energy_meV": [11, 0, -5], "the_same_at_the_conduction_band_meV": [-17, 0, -42], "mean_distance_from_As_to_its_1_nearest_As_Å": [2.398, 2.398, 2.398]}, "charge_-1": {"direction": ["[1 0 -1]", null, "[1 0 1]"], "change_in_formation_energy_meV": [-109, 0, -7], "mean_distance_from_As_to_its_4_nearest_Cd_Å": [2.639, 2.643, 2.646]}, "(+2/+1)_above_the_valence_band_eV": [0.144, 0.204, 0.243], "(+1/-1)_above_the_valence_band_eV": [0.495, 0.555, 0.554]}}, "run_times": ["r²SCAN relaxation and search for lower states of the perfect supercell, in the DFT code (256 atoms): 874 s on 32 vCPUs (Intel Xeon).", "r²SCAN relaxation, in the DFT code, 4 runs (256 atoms): 535 to 1,039 s each on 32 vCPUs (AMD EPYC 9755, Intel Xeon 6975P-C, Intel Xeon Platinum 8488C).", "HSE06 relaxation and search for lower states of the perfect supercell, in the DFT code (256 atoms): 171 s on one H100.", "HSE06 relaxation and search for lower states, in the DFT code, 3 runs (256 atoms): 223 to 242 s each on one H100.", "HSE06 relaxations and searches for lower states under strain of the perfect supercell, in the DFT code, 9 runs (256 atoms): 313 to 651 s each on one H100.", "HSE06 relaxations and searches for lower states under strain, in the DFT code, 3 runs (256 atoms): 1,343 to 1,633 s each on one H100.", "DD-r²SCAN relaxation and search for lower states of the perfect supercell, in the DFT code (256 atoms): 246 s on one H100.", "DD-r²SCAN relaxation and search for lower states, in the DFT code, 3 runs (256 atoms): 333 to 467 s each on one H100.", "r²SCAN relaxation and search for lower states, in the DFT code, 3 runs (256 atoms): 1,107 to 1,756 s each on 32 vCPUs (AMD EPYC 9755, Intel Xeon 6975P-C)."]}